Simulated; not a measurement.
{"formula": "Sc2In4O9", "space_group": "P-3c1", "property": "dielectric response", "method": {"name": "r²SCAN perturbation theory, at 0 K", "program": "dft", "known_error": "In our tests against measurements, in r²SCAN, electronic permittivities under 5, in transition metals' compounds, were typically 10% off (4 crystals), and static ones under 20 were 4% off (85, mostly measured at room temperature)."}, "notes": ["The indices and the reflectance, at normal incidence, hold well below the gap and above the vibrations, and the polarisability is by Clausius and Mossotti's relation. A single permittivity is a mean over directions, and the single index and the reflectance follow from the mean electronic permittivity. The principal indices are listed lowest first, and the birefringence is their spread.", "Tensors have x along a and y in the plane of a and b, and a Born tensor is that of the atom at its site's listed position, with a row for each direction of the field. An element's sites are numbered in the structure's order.", "The listed frequencies are harmonic, at Γ and transverse, with each degenerate set given once. Stability away from Γ wasn't calculated.", "The remaining notes are on the crystal's structure and ground state.", "The gap in r²SCAN is typically 20 to 30% too narrow, by our tests."], "caution": "Some of these results are doubtful; see the notes after them.", "values": {"static_permittivity": 14.2, "electronic_permittivity": 4.33, "ionic_permittivity": 9.83, "refractive_index": 2.08, "principal_refractive_indices": [2.039, 2.101, 2.101], "birefringence": 0.062, "reflectance_below_the_gap": 0.123, "electronic_polarisability_Å3_per_formula_unit": 23.4, "static_permittivity_tensor": [[13.3, 0, 0], [0, 13.3, 0], [0, 0, 15.8]], "electronic_permittivity_tensor": [[4.42, 0, 0], [0, 4.42, 0], [0, 0, 4.16]], "born_charges_e": [{"site": "Sc", "mean": 3.85, "tensor": [[3.94, 0.04, 0], [-0.04, 3.94, 0], [0, 0, 3.68]]}, {"site": "In1", "mean": 3.4, "tensor": [[3.43, -0.04, 0], [0.04, 3.43, 0], [0, 0, 3.35]]}, {"site": "In2", "mean": 3.37, "tensor": [[3.44, -0.06, 0], [0.06, 3.44, 0], [0, 0, 3.25]]}, {"site": "O1", "mean": -2.38, "tensor": [[-2.69, 0, 0], [0, -2.08, 0.43], [0, 0.51, -2.37]]}, {"site": "O2", "mean": -2.35, "tensor": [[-2.19, 0.12, 0.43], [0.1, -2.63, -0.37], [0.53, -0.44, -2.24]]}], "infrared_active_frequencies_cm-1": [76, 132, 158, 183, 221, 257, 271, 275, 288, 310, 318, 379, 395, 408, 414, 477, 477, 491, 536, 561, 622], "permittivity_that_each_adds": [0.02, 0.01, 0.07, 0.0, 0.3, 0.01, 0.41, 2.91, 1.25, 0.12, 1.14, 0.04, 0.02, 0.37, 2.34, 0.54, 0.25, 0.01, 0.0, 0.0, 0.0], "other_optical_frequencies_cm-1": [77, 111, 119, 121, 153, 158, 176, 178, 191, 195, 211, 250, 266, 272, 292, 313, 316, 323, 362, 376, 377, 384, 386, 394, 412, 486, 513, 515, 521, 544, 560, 565, 571, 622, 635, 636, 643], "highest_polar_longitudinal_frequency_cm-1": 650}, "structure": {"cell": {"a": 5.441, "c": 14.524}, "sites": [["Sc", "4c", 0, 0, 0.1448], ["In", "4d", "1/3", "2/3", 0.0233], ["In", "4d", "1/3", "2/3", 0.3096], ["O", "6f", 0.2903, 0, 0.25], ["O", "12g", 0.0359, 0.3604, 0.9161]], "relaxed_in": "r²SCAN", "starting_structure": "a calculated one from the Alexandria database"}, "ground_state": {"method": "r²SCAN", "program": "dft", "energy_above_hull_meV_per_atom": 41, "magnetic_order": "none"}, "notes_on_the_results": {"notes": ["The k-mesh may be coarse for the vibrations. It wasn't refined further, since a small error in their forces would change the static permittivity by under 4%.", "Of the 9.83 that the ions add to the mean permittivity, 2.91 comes from the vibration at 275 cm⁻¹ (kinetic energy 72% O and 22% Sc), 2.34 from that at 414 cm⁻¹ (87% O) and 1.25 from that at 288 cm⁻¹ (76% O, 12% Sc and 12% In). The lowest vibration that adds 0.1 or more is at 221 cm⁻¹ (78% In and 16% O), and adds 0.30. The polar vibrations' mean frequency, weighted by what each adds and taken over inverse squares, is 311 cm⁻¹.", "The lowest optical vibration's kinetic energy is 73% In, 17% O and 10% Sc, and the highest one's 83% O and 12% Sc.", "The structure's symmetry forbids piezoelectricity."]}, "run_times": {"this_property": ["r²SCAN DFPT Γ-point phonons, permittivity and Born charges with their ground state (30 atoms, 36 k-points, further k-points of its own for the field's response): 2.0 min on 16 vCPUs (Intel Xeon)."]}}